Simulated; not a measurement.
{"material": "amorphous SiO₂/largely crystalline HfO₂ with an oxide layer of C", "family": "dipole layers between amorphous silica and largely crystalline hafnia", "design": {"dopant": "C", "codopant": null, "share": 50}, "added_cations_1e14_per_cm2": {"C": 7.26}, "method": "Learned potentials made this structure. NEP89 quenched the two films, and PET-MAD relaxed them, and then, with every mass set to 25 u, melted the middle of the stack at 5000 K, held it at 3200 K for 4.5 ps, cooled it to 1400 K in 9 ps and then to 100 K, and relaxed it. r²SCAN at 500 eV (PAW, Γ point, dipole correction) then relaxed it for up to 12 steps, towards 0.12 eV/Å. Atoms tagged 0 stayed where the potentials put them, and those tagged 2 moved as one body. The undoped stacks' and crystalline oxides' values were calculated beforehand in the DFT code, with the same PAW files. A threshold shift is the vacuum step of a blank, which is the same stack with a layer of HfO₂, less this stack's. In trials with C alone, no chain of bonds joined the silica to the hafnia in 12 of 16 cells. The shift of such a cell is that of two separate faces with the oxide between them, and not of a bonded gate stack. About half of the carbon was free CO₂.", "check_against_measurements": "This method missed its check: for six elements, differences between mean shifts were 0.32 V off, where 0.25 was allowed and predicting no change gives 0.44. That supports a large change's direction, and not its size. The other quantities are unchecked. No measured shift was compared for C.", "limits": "There is no silicon channel, gate metal or fixed charge, and the layer was put at the interface by hand. The potentials have no explicit long-range electrostatics. PET-MAD's energies favour large dipoles more than r²SCAN's do, so it probably exaggerates differences between layers. The slab's free faces can set its gap. The melt's height is fixed by an assumed volume for each oxide, which the added thickness mostly repeats.", "note": "This is one small glass. Its step scatters from glass to glass by 0.6 to 1.2 V, depending on the layer, so only the mean of many is a prediction. A state's shares are as the DFT code divides it among the atoms, and another division would give other shares.", "zero_of_the_shifts": "The blank only adds HfO₂ to HfO₂, which should shift nothing, yet its vacuum step lies 0.26 ± 0.05 V from that of the stack with no layer, for an unknown cause. So the zero of these shifts is unsure by about that much, and those from the blank were mostly more negative than the measured ones.", "r2SCAN": {"vacuum_step_hafnia_less_silica_eV": -1.816, "slab_gap_eV": 4.423, "highest_filled_state_shares": {"O": 0.95, "Si": 0.0, "Hf": 0.05, "C": 0.0}, "lowest_empty_state_shares": {"O": 0.4, "Si": 0.0, "Hf": 0.58, "C": 0.02}, "threshold_shift_V": 0.671, "largest_force_left_eV_per_angstrom": 0.099, "dopants": {"C": {"effective_coordination_number": 2.24, "oxygen_bond_angstrom": 1.189, "share_of_its_oxygens_on_Si": 0.0, "share_of_its_oxygens_on_Hf": 0.33}}, "Si_O_Si_bridges": 47, "oxygens_on_one_Si": 2, "O_O_bonds": 0}, "structure_from_the_learned_potentials": {"cell_angstrom": [10.5, 10.5, 30.0], "elements": "O O O O O O O O O Si O O Si Si O Si Si Si O O O O O O O Si O O O O O Si O O O O O O O O O O Si Si Si O Si O O O Si O O O Si Si O O Si Si Si O Si O Si Si O O Si O Si Si O Hf O O Hf Hf Hf O O Hf Hf O O O O Hf O O O O Hf Hf Hf Hf Hf O O O O Hf Hf O O O Hf O Hf O O O Hf Hf O O Hf O O Hf O Hf O O O Hf Hf O O O O O O Hf O O O O O O O O O O C O C O C C C O O C O O O O O O O O O O C O O C", "tags": "011011101101010001010010001001110010000111001101111111010001000001001111211122121221111211221111112221122222122211212222221212211111221222121111111111111111111111111111", "positions_angstrom": [[2.528, 2.356, 7.657], [2.798, 8.216, 10.817], [9.034, 0.695, 10.366], [9.384, 2.866, 5.384], [2.525, 2.957, 12.045], [0.363, 4.452, 11.468], [8.935, 6.487, 11.856], [5.701, 1.542, 8.042], [4.225, 2.249, 10.146], [1.568, 7.997, 9.788], [9.777, 0.232, 5.653], [0.684, 6.803, 10.423], [1.121, 2.605, 8.431], [9.791, 2.064, 13.554], [4.651, 5.591, 5.114], [5.046, 5.304, 8.268], [5.757, 1.38, 6.429], [9.669, 9.82, 9.718], [10.267, 6.33, 7.469], [8.394, 2.048, 12.69], [6.161, 8.542, 7.771], [0.676, 4.146, 8.274], [4.697, 9.177, 12.473], [8.3, 8.687, 6.102], [2.06, 7.514, 8.255], [2.782, 2.344, 6.038], [3.041, 0.309, 11.237], [6.246, 7.569, 5.328], [6.214, 5.723, 7.236], [8.939, 8.732, 10.646], [0.757, 9.42, 9.818], [10.065, 5.761, 10.944], [2.756, 3.814, 5.35], [6.211, 10.37, 5.955], [6.891, 2.174, 10.382], [10.495, 1.789, 7.589], [9.468, 9.701, 8.108], [2.093, 6.323, 5.945], [4.251, 1.66, 5.816], [4.905, 9.277, 9.862], [1.493, 2.073, 9.904], [6.83, 7.451, 10.25], [6.706, 8.83, 6.274], [8.045, 3.649, 5.97], [3.859, 9.41, 11.106], [2.212, 1.75, 16.373], [3.29, 5.213, 5.933], [7.207, 8.258, 12.745], [0.363, 1.68, 12.36], [4.741, 6.675, 9.078], [2.836, 1.862, 10.835], [5.638, 4.058, 9.086], [6.832, 0.159, 12.002], [4.234, 7.475, 15.013], [1.117, 7.121, 6.983], [7.826, 1.26, 11.348], [1.428, 1.684, 5.389], [7.371, 4.934, 5.142], [9.78, 4.975, 8.236], [0.946, 3.246, 12.38], [6.162, 5.963, 5.631], [6.855, 2.518, 5.994], [9.676, 9.382, 6.537], [8.59, 4.231, 7.41], [10.389, 1.69, 5.957], [5.687, 7.992, 9.226], [3.717, 4.89, 7.463], [0.492, 8.458, 6.292], [6.207, 9.534, 13.006], [9.186, 5.25, 9.682], [5.634, 2.471, 9.393], [7.948, 7.714, 11.399], [3.545, 9.084, 24.886], [3.234, 4.288, 19.413], [1.279, 3.254, 20.047], [1.668, 5.578, 19.077], [1.796, 2.683, 24.456], [1.797, 7.932, 24.453], [10.326, 4.456, 19.214], [7.048, 6.643, 24.822], [4.936, 5.25, 19.166], [3.545, 5.268, 23.355], [5.296, 7.931, 24.454], [4.814, 8.283, 19.79], [6.888, 9.681, 17.571], [3.723, 2.786, 20.655], [7.197, 5.145, 21.055], [0.05, 0.018, 23.355], [0.135, 5.835, 16.151], [0.106, 8.118, 21.085], [0.044, 3.834, 24.879], [5.295, 9.398, 23.066], [1.925, 1.565, 20.797], [5.293, 1.451, 20.784], [6.792, 9.324, 19.559], [0.205, 9.659, 19.56], [5.315, 6.521, 20.6], [8.785, 8.93, 19.592], [0.047, 6.644, 24.822], [3.547, 1.394, 24.828], [1.797, 4.147, 23.064], [5.558, 10.454, 16.435], [3.512, 9.676, 19.001], [8.798, 9.402, 23.062], [1.798, 1.421, 22.874], [8.799, 6.673, 22.868], [8.796, 2.681, 24.449], [0.047, 9.085, 24.88], [0.207, 1.563, 16.756], [7.043, 3.832, 24.875], [5.293, 1.419, 22.868], [7.047, 1.392, 24.819], [8.928, 7.084, 20.699], [1.602, 6.804, 20.738], [5.296, 6.67, 22.87], [6.793, 7.038, 18.069], [5.294, 2.682, 24.449], [8.796, 4.15, 23.061], [8.802, 1.422, 22.866], [0.046, 5.267, 23.354], [1.799, 6.669, 22.87], [7.046, 0.016, 23.353], [0.266, 0.374, 21.115], [3.546, 3.835, 24.882], [6.991, 7.654, 20.816], [7.045, 5.267, 23.354], [3.546, 0.017, 23.359], [0.037, 5.525, 21.205], [5.197, 0.439, 19.061], [2.029, 8.159, 15.209], [3.418, 5.738, 21.166], [3.586, 0.218, 21.19], [1.799, 9.396, 23.062], [8.798, 7.934, 24.45], [6.819, 0.106, 21.127], [3.546, 6.642, 24.826], [0.046, 1.393, 24.826], [5.294, 4.148, 23.059], [3.967, 9.521, 17.099], [7.047, 9.083, 24.879], [9.292, 6.135, 19.027], [0.137, 3.506, 13.814], [1.939, 8.409, 19.44], [5.259, 4.718, 14.506], [3.134, 7.824, 15.115], [2.299, 5.075, 15.827], [3.322, 2.205, 16.844], [7.153, 1.817, 16.466], [1.213, 5.458, 15.97], [7.453, 3.928, 20.551], [3.367, 5.702, 12.381], [10.179, 0.088, 17.838], [6.058, 9.985, 14.558], [6.095, 4.777, 13.701], [9.734, 1.367, 15.003], [8.582, 3.651, 20.093], [1.976, 0.518, 19.077], [2.415, 5.865, 13.024], [6.513, 3.089, 20.545], [7.553, 7.045, 15.882], [3.304, 3.118, 17.741], [7.828, 3.892, 15.703], [10.193, 3.199, 17.644], [4.428, 1.758, 16.414], [7.184, 7.05, 16.972], [6.934, 4.808, 12.906], [4.315, 5.534, 11.741], [7.478, 2.866, 16.079]]}, "structure_after_r2SCAN": {"cell_angstrom": [10.5, 10.5, 30.0], "elements": "O O O O O O O O O Si O O Si Si O Si Si Si O O O O O O O Si O O O O O Si O O O O O O O O O O Si Si Si O Si O O O Si O O O Si Si O O Si Si Si O Si O Si Si O O Si O Si Si O Hf O O Hf Hf Hf O O Hf Hf O O O O Hf O O O O Hf Hf Hf Hf Hf O O O O Hf Hf O O O Hf O Hf O O O Hf Hf O O Hf O O Hf O Hf O O O Hf Hf O O O O O O Hf O O O O O O O O O O C O C O C C C O O C O O O O O O O O O O C O O C", "tags": "011011101101010001010010001001110010000111001101111111010001000001001111211122121221111211221111112221122222122211212222221212211111221222121111111111111111111111111111", "positions_angstrom": [[2.528, 2.356, 7.657], [2.8, 8.151, 10.812], [8.996, 0.626, 10.299], [9.384, 2.866, 5.384], [2.491, 2.825, 12.092], [0.351, 4.366, 11.514], [8.961, 6.407, 11.855], [5.701, 1.542, 8.042], [4.217, 2.244, 10.155], [1.566, 7.938, 9.791], [9.777, 0.232, 5.653], [0.712, 6.712, 10.412], [1.121, 2.605, 8.431], [9.748, 1.794, 13.395], [4.651, 5.591, 5.114], [5.046, 5.304, 8.268], [5.757, 1.38, 6.429], [9.676, 9.759, 9.708], [10.267, 6.33, 7.469], [8.319, 1.885, 12.623], [6.161, 8.542, 7.771], [0.676, 4.146, 8.274], [4.674, 9.087, 12.458], [8.3, 8.687, 6.102], [2.06, 7.514, 8.255], [2.782, 2.344, 6.038], [3.052, 0.248, 11.193], [6.246, 7.569, 5.328], [6.214, 5.723, 7.236], [8.974, 8.651, 10.629], [0.76, 9.361, 9.825], [10.092, 5.681, 10.954], [2.756, 3.814, 5.35], [6.211, 10.37, 5.955], [6.869, 2.155, 10.352], [10.495, 1.789, 7.589], [9.468, 9.701, 8.108], [2.093, 6.323, 5.945], [4.251, 1.66, 5.816], [4.93, 9.222, 9.872], [1.505, 2.065, 9.895], [6.892, 7.359, 10.146], [6.706, 8.83, 6.274], [8.045, 3.649, 5.97], [3.857, 9.344, 11.086], [2.333, 1.116, 15.837], [3.29, 5.213, 5.933], [7.189, 8.122, 12.638], [0.295, 1.541, 12.155], [4.723, 6.665, 9.079], [2.838, 1.807, 10.827], [5.628, 4.056, 9.084], [6.78, 0.014, 11.81], [4.4, 6.99, 14.623], [1.117, 7.121, 6.983], [7.77, 1.161, 11.25], [1.428, 1.684, 5.389], [7.371, 4.934, 5.142], [9.78, 4.975, 8.236], [0.896, 3.085, 12.337], [6.162, 5.963, 5.631], [6.855, 2.518, 5.994], [9.676, 9.382, 6.537], [8.59, 4.231, 7.41], [10.389, 1.69, 5.957], [5.706, 7.953, 9.206], [3.717, 4.89, 7.463], [0.492, 8.458, 6.292], [6.226, 9.41, 12.867], [9.201, 5.193, 9.694], [5.613, 2.47, 9.381], [7.978, 7.605, 11.327], [3.73, 8.397, 24.395], [3.388, 3.643, 18.925], [1.437, 2.618, 19.626], [1.829, 4.946, 18.598], [1.981, 1.997, 23.964], [1.982, 7.246, 23.962], [10.512, 3.83, 18.748], [7.233, 5.956, 24.331], [5.118, 4.547, 18.677], [3.73, 4.582, 22.864], [5.481, 7.245, 23.963], [4.992, 7.597, 19.3], [7.106, 8.979, 17.175], [3.899, 2.093, 20.1], [7.384, 4.455, 20.569], [0.235, -0.668, 22.864], [0.111, 5.595, 15.808], [0.298, 7.446, 20.619], [0.229, 3.147, 24.388], [5.48, 8.712, 22.575], [2.094, 0.912, 20.306], [5.483, 0.795, 20.303], [6.986, 8.634, 19.116], [0.37, 8.991, 19.091], [5.497, 5.832, 20.095], [8.964, 8.254, 19.175], [0.232, 5.958, 24.331], [3.732, 0.707, 24.337], [1.982, 3.461, 22.573], [5.732, 10.014, 16.296], [3.67, 9.016, 18.587], [8.984, 8.716, 22.571], [1.983, 0.734, 22.383], [8.984, 5.987, 22.377], [8.981, 1.995, 23.957], [0.232, 8.399, 24.389], [0.348, 0.94, 16.349], [7.228, 3.145, 24.384], [5.478, 0.733, 22.377], [7.232, 0.706, 24.328], [9.11, 6.413, 20.239], [1.786, 6.15, 20.263], [5.481, 5.984, 22.379], [6.933, 6.298, 17.507], [5.48, 1.996, 23.958], [8.981, 3.464, 22.57], [8.987, 0.736, 22.375], [0.231, 4.581, 22.862], [1.984, 5.983, 22.379], [7.232, -0.671, 22.862], [0.451, -0.303, 20.643], [3.731, 3.148, 24.39], [7.164, 6.951, 20.334], [7.23, 4.581, 22.862], [3.731, -0.67, 22.868], [0.221, 4.864, 20.726], [5.393, -0.179, 18.555], [2.258, 7.85, 14.881], [3.601, 5.062, 20.675], [3.777, -0.463, 20.684], [1.984, 8.71, 22.571], [8.983, 7.248, 23.959], [6.986, -0.561, 20.658], [3.731, 5.956, 24.334], [0.232, 0.706, 24.334], [5.479, 3.462, 22.568], [4.15, 8.942, 16.704], [7.232, 8.397, 24.388], [9.441, 5.476, 18.565], [0.077, 3.207, 13.786], [2.118, 7.749, 18.969], [5.252, 4.0, 14.253], [3.336, 7.436, 14.764], [2.209, 4.688, 15.399], [3.378, 1.654, 16.359], [7.272, 1.388, 16.708], [1.154, 5.138, 15.588], [7.646, 3.249, 20.059], [3.39, 5.583, 12.202], [10.307, -0.531, 17.43], [6.227, 9.867, 14.4], [6.101, 4.266, 13.502], [9.741, 0.866, 14.699], [8.77, 2.971, 19.602], [2.138, -0.125, 18.595], [2.405, 5.807, 12.776], [6.706, 2.404, 20.053], [7.681, 6.521, 15.322], [3.221, 2.605, 17.211], [7.727, 3.484, 15.82], [10.353, 2.588, 17.199], [4.538, 1.272, 16.055], [7.32, 6.428, 16.412], [6.95, 4.519, 12.758], [4.373, 5.359, 11.633], [7.491, 2.445, 16.256]]}, "run_times": ["melt and quench of 2 cells with the learned potential PET-MAD, 64 runs (168 atoms): 2,936 to 5,599 s each on 4 vCPUs (AMD EPYC).", "r²SCAN relaxation, 125 runs (168 atoms): 223 to 1,000 s each on 16 vCPUs (AMD EPYC, Intel Xeon).", "HSE06 single point, 3 runs (168 atoms): 396 to 629 s each on 16 vCPUs (AMD EPYC).", "r²SCAN relaxation (168 atoms): 431 s on 16 vCPUs (AMD EPYC)."]}